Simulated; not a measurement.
{"formula": "TiNi7", "space_group": "P-6m2", "property": "magnetic ground state among collinear orders", "method": {"name": "r²SCAN", "program": "dft", "known_error": "On metals of V to Ni other than oxides and halides in our tests, it told rightly whether a magnet has a net moment or is an antiferromagnet in 82 of 96, made strong magnets' net moments 14% too large on average, and gave moments to 13 of 22 that have no magnetic order. Its competing phases and elements may have used any of our builds. Put on one zero, their energies agreed within 0.13 meV per atom in nine of ten, but about one magnetic run in fifty ended in another state."}, "notes": ["The moments are spins alone, and a site's is that within a sphere whose radius is about 0.4 of its atom's shortest bond.", "A label such as Ni1 counts that element's sites, in the structure's order.", "Moments that are too large can reverse the polarisation's sign, as they do in iron.", "In our tests r²SCAN made most magnetic metals' net moments too large, a few by over half. A weak moment can be several times too large, and even a large one may not be real."], "caution": "Some of these results are doubtful; see the notes after them.", "values": {"magnetic_order": "ferromagnetic", "kind_of_order_is_decided_in_this_method": true, "net_moment_μB_per_formula_unit": 2.4, "magnetisation_T": 0.32, "site_moments_μB": {"Ti": -0.2, "Ni1": 0.72, "Ni2": 0.36, "Ni3": 0.38}, "spin_polarisation_at_fermi_level_percent": -76, "list_of_orders": [{"order": "parallel spins", "energy_meV_per_magnetic_atom": 0}, {"order": "spins opposed in 2/3 of the Ni2–Ni2 pairs at 2.47 Å and none of the Ni1–Ni1 pairs at 4.06 Å", "energy_meV_per_magnetic_atom": 9.5}, {"order": "spins opposed in all of the Ni1–Ni1 pairs at 4.06 Å (0.4 to 0.6 μB on only 4/7 of the Ni)", "energy_meV_per_magnetic_atom": 14.7}]}, "structure": {"cell": {"a": 4.994, "c": 4.061}, "sites": [["Ti", "1a", 0, 0, 0], ["Ni", "1d", "1/3", "2/3", 0.5], ["Ni", "3j", 0.4985, 0.5015, 0], ["Ni", "3k", 0.8283, 0.1717, 0.5]], "relaxed_in": "r²SCAN", "starting_structure": "a calculated one from the Alexandria database"}, "ground_state": {"method": "r²SCAN", "program": "dft", "energy_above_hull_meV_per_atom": 87}, "notes_on_the_results": {"notes": ["By their coarse meshes of k-points, the list's energies can be several meV off.", "The polarisation is averaged over about 0.1 eV, and is negative since it favours the minority spin.", "This is the lowest state found from 11 collinear starts. The list's distances and energies, per magnetic atom, are from rougher runs with fewer k-points, on the structure relaxed from parallel spins. With the two compared states relaxed and with the full k-points, the best other state lies 8.3 meV per magnetic atom higher. The list leaves out the state without moments, which lies at +26. The atoms that count as magnetic here are 4/7 of the Ni."]}}